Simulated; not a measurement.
{"material": "amorphous C₅₆Si₄₄ at 2.484 g/cm³", "family": "covalent amorphous films", "design": {"base": "C", "second": "Si", "second_percent": 44, "third": null, "third_percent": 0, "fourth": null, "fourth_percent": 0, "packing": 94}, "nominal_atomic_percent": {"C": 56.0, "Si": 44.0}, "method": "One cell of this glass, which learned potentials quenched from the melt and DFT then relaxed. One cell's values scatter about the glass's. Springs hindered gas molecules from forming while it was hot, and where there is Si they also hinder any O from bonding to C or H. The density is an input. So fast a quench leaves far more dangling bonds than a real film has, and the composition may really crystallise or unmix. VASP then calculated the cells in r²SCAN+rVV10 at one k-point, without spin. A cell counts as relaxed if no force is over 0.15 eV/Å. A learned potential proposes how the ions follow a strain or a field, and directions in which it slides are pinned. That can leave one cell's modulus a fifth too high. The moduli are Voigt's averages, an upper bound. Neighbours are counted within 0.4 Å of the sum of their covalent radii but not across four-membered rings, and their means are over the atoms other than hydrogen. The mean bond length averages each kind of bond's median, and leaves out bonds to hydrogen. The formation energy is from the elements' crystals and molecules, whose runs had their own cutoff and k-meshes, with no correction. The electrons' responses are plain r²SCAN's. The spectrum is of independent electrons on a finer mesh, with the empty bands raised by HSE06's shift. The index is at 633 nm, from ε∞ in a finite field, with that spectrum's dispersion. A defect's absorption can pull a cell's index below √ε∞.", "check_against_measurements": {"summary": "Against measurements on deposited films, at their measured densities, this method's mean error, and its root-mean-square error in a change, were: Young's modulus 15% high and 31% (9 cases, and 4 with no value); index 31% high and 76% (10 cases, and 7 with no value); dielectric constant κ 4% low and 23% (13 cases, and 1 with no value). Over amorphous materials of all sorts, they were 1% high and 2% for 50 bond lengths, and 1% high and 13% for 53 coordination numbers. The index did no better than predicting no change. No formation energy or thermal conductivity was compared.", "properties": {"Young's modulus": {"bar": "missed, with an error in a change of 31%, against a bar of 22% and 143% for predicting no change", "least_change_taken_as_resolved": "37%"}, "dielectric constant κ": {"bar": "missed, with an error in a change of 23%, against a bar of 15% and 40% for predicting no change", "least_change_taken_as_resolved": "27%"}, "mean bond length": {"bar": "missed, with an error in a change of 2.7% among films, against a bar of 2% and 22% for predicting no change", "least_change_taken_as_resolved": "4%"}, "mean coordination number": {"bar": "missed, with an error in a change of 13% (15% among films), against a bar of 10% and 69% for predicting no change", "least_change_taken_as_resolved": "17%"}}, "failed": {"refractive index": "an error in a change of 76%, against a bar of 3.5% and 18% for predicting no change"}}, "atoms_in_the_cell": {"C": 56, "Si": 44}, "density_g_per_cm3": 2.484, "youngs_modulus_gpa": 231.329, "mean_coordination": 3.76, "mean_bond_length_angstrom": 1.901, "formation_energy_ev_per_atom": 0.348, "pressure_gpa": -11.911, "bulk_modulus_gpa": 111.606, "shear_modulus_gpa": 100.182, "hse06_gap_between_levels_at_gamma_ev": 0.229, "failures": ["It gave no response to a field. Its gap in r²SCAN is under 0.25 eV, which is too narrow for a finite field."], "structure_from_the_learned_potential": {"cubic_cell_side_angstrom": 10.846, "positions_angstrom": {"C": [[1.604, 6.369, 4.208], [2.096, 3.083, 5.573], [0.243, 10.733, 5.636], [1.204, 2.839, 10.552], [10.553, 7.523, 6.296], [9.163, 9.827, 8.325], [4.655, 0.686, 4.663], [2.085, 5.585, 7.163], [9.458, 2.137, 10.118], [10.313, 4.377, 5.725], [4.412, 6.608, 2.405], [0.101, 6.365, 1.2], [0.922, 10.59, 9.684], [5.276, 7.904, 10.387], [6.937, 6.638, 4.5], [9.612, 8.078, 3.509], [8.082, 1.696, 9.771], [7.327, 3.68, 1.53], [4.08, 1.379, 3.646], [7.354, 2.055, 4.557], [2.525, 8.625, 0.684], [0.899, 9.651, 5.131], [3.154, 1.105, 0.886], [2.592, 3.38, 9.925], [5.158, 9.645, 2.255], [3.661, 3.244, 5.971], [6.976, 9.574, 5.353], [7.815, 3.74, 7.257], [2.766, 0.486, 6.763], [6.277, 1.193, 1.594], [3.846, 8.253, 7.98], [3.699, 10.768, 9.523], [6.137, 0.889, 7.272], [2.421, 8.702, 7.536], [0.271, 7.509, 9.35], [7.674, 6.629, 1.485], [6.208, 6.209, 5.61], [5.56, 2.733, 9.781], [3.982, 8.692, 4.978], [6.274, 10.299, 8.019], [9.807, 4.786, 3.262], [4.732, 6.181, 5.623], [7.926, 6.685, 8.882], [9.218, 7.722, 6.342], [9.188, 9.023, 0.323], [9.988, 5.356, 0.412], [3.474, 4.673, 10.653], [10.635, 4.607, 8.752], [5.107, 5.398, 8.259], [5.968, 4.235, 2.275], [2.527, 3.883, 2.512], [9.477, 4.405, 4.601], [10.669, 1.813, 7.564], [6.58, 9.045, 6.854], [2.695, 5.916, 10.071], [8.02, 9.752, 0.201]], "Si": [[9.764, 6.134, 9.464], [1.237, 1.48, 6.299], [4.895, 9.454, 9.072], [2.315, 10.403, 8.34], [2.145, 2.567, 1.244], [10.399, 3.727, 10.416], [6.749, 2.523, 2.894], [7.836, 10.651, 9.337], [9.633, 0.263, 6.865], [0.194, 1.463, 9.481], [4.258, 8.17, 1.244], [8.251, 8.007, 4.731], [8.68, 4.975, 1.712], [3.881, 1.802, 10.006], [7.426, 0.6, 5.763], [1.249, 4.875, 5.642], [6.873, 2.347, 8.339], [3.592, 6.912, 4.164], [2.416, 10.315, 0.035], [6.312, 6.159, 2.759], [0.273, 7.885, 4.554], [7.972, 3.505, 5.351], [4.133, 6.872, 9.191], [9.383, 7.687, 1.757], [0.687, 5.455, 2.8], [9.875, 3.619, 7.387], [1.112, 7.356, 7.616], [3.149, 2.966, 4.067], [6.778, 6.657, 10.556], [3.915, 5.009, 6.808], [1.708, 4.826, 8.81], [4.509, 0.637, 2.017], [2.608, 9.639, 5.86], [4.392, 1.413, 6.383], [6.72, 10.272, 1.452], [5.255, 4.579, 9.908], [5.309, 9.77, 4.246], [8.162, 8.268, 7.741], [4.904, 7.996, 6.481], [6.892, 5.556, 7.532], [4.062, 4.8, 1.705], [10.395, 9.24, 9.635], [1.479, 7.2, 0.044], [6.873, 2.349, 0.239]]}}, "structure_relaxed_by_dft": {"cubic_cell_side_angstrom": 10.846, "positions_angstrom": {"C": [[1.632, 6.365, 4.22], [2.051, 3.082, 5.577], [0.239, 10.701, 5.676], [1.207, 2.837, 10.54], [10.558, 7.501, 6.303], [9.18, 9.835, 8.323], [4.674, 0.69, 4.655], [2.071, 5.581, 7.168], [9.468, 2.13, 10.094], [10.304, 4.396, 5.72], [4.401, 6.604, 2.403], [0.106, 6.382, 1.209], [0.947, 10.59, 9.677], [5.26, 7.862, 10.386], [6.917, 6.682, 4.507], [9.618, 8.038, 3.521], [8.108, 1.708, 9.804], [7.331, 3.694, 1.518], [4.058, 1.38, 3.653], [7.344, 2.065, 4.559], [2.52, 8.634, 0.69], [0.912, 9.645, 5.119], [3.166, 1.138, 0.876], [2.618, 3.37, 9.9], [5.151, 9.633, 2.242], [3.661, 3.254, 5.954], [6.998, 9.581, 5.348], [7.79, 3.758, 7.276], [2.782, 0.497, 6.758], [6.288, 1.186, 1.59], [3.85, 8.234, 7.954], [3.722, 10.758, 9.521], [6.151, 0.892, 7.286], [2.421, 8.692, 7.494], [0.277, 7.517, 9.35], [7.668, 6.633, 1.489], [6.195, 6.231, 5.635], [5.561, 2.725, 9.79], [4.01, 8.685, 4.972], [6.284, 10.286, 8.012], [9.817, 4.789, 3.258], [4.713, 6.142, 5.597], [7.918, 6.68, 8.901], [9.213, 7.718, 6.362], [9.191, 9.045, 0.329], [9.987, 5.368, 0.409], [3.472, 4.659, 10.66], [10.619, 4.609, 8.746], [5.086, 5.391, 8.258], [5.93, 4.222, 2.3], [2.481, 3.912, 2.529], [9.462, 4.413, 4.597], [10.646, 1.815, 7.574], [6.605, 9.072, 6.879], [2.665, 5.907, 10.071], [8.012, 9.75, 0.194]], "Si": [[9.766, 6.149, 9.466], [1.243, 1.481, 6.308], [4.898, 9.425, 9.058], [2.345, 10.391, 8.325], [2.157, 2.609, 1.236], [10.428, 3.76, 10.421], [6.764, 2.543, 2.886], [7.843, 10.645, 9.314], [9.613, 0.257, 6.856], [0.232, 1.452, 9.449], [4.246, 8.153, 1.236], [8.244, 8.029, 4.755], [8.672, 4.994, 1.711], [3.884, 1.783, 9.999], [7.423, 0.61, 5.777], [1.259, 4.885, 5.631], [6.847, 2.362, 8.354], [3.593, 6.918, 4.157], [2.444, 10.334, 0.038], [6.285, 6.165, 2.775], [0.288, 7.853, 4.569], [7.968, 3.512, 5.365], [4.109, 6.855, 9.174], [9.397, 7.668, 1.766], [0.741, 5.433, 2.785], [9.857, 3.625, 7.382], [1.107, 7.352, 7.614], [3.133, 2.973, 4.091], [6.768, 6.621, 10.558], [3.897, 5.004, 6.811], [1.708, 4.806, 8.811], [4.51, 0.643, 2.027], [2.625, 9.641, 5.828], [4.401, 1.423, 6.377], [6.702, 10.263, 1.454], [5.25, 4.574, 9.907], [5.325, 9.777, 4.248], [8.177, 8.26, 7.756], [4.95, 7.987, 6.467], [6.875, 5.565, 7.558], [4.04, 4.808, 1.711], [10.418, 9.248, 9.618], [1.468, 7.198, 0.053], [6.869, 2.375, 0.249]]}}, "run_times": ["melt and quenches on learned NEPs in LAMMPS, and an anneal on PET-MAD-S 1.6, 6 runs (100 atoms): 2,305 to 5,041 s each on 4 vCPUs (AMD EPYC, Intel Xeon).", "r²SCAN+rVV10 relaxation in VASP, 6 runs (100 atoms): 484 to 1,353 s each on 16 vCPUs (AMD EPYC).", "r²SCAN response to a field in VASP, with no result, 2 runs: 66 to 96 s each on 16 vCPUs (AMD EPYC).", "r²SCAN+rVV10 elastic constants in VASP, 6 runs (100 atoms): 553 to 1,432 s each on 16 vCPUs (AMD EPYC, Intel Xeon).", "HSE06 levels in VASP, 4 runs (100 atoms): 92 to 742 s each on 16 vCPUs (AMD EPYC).", "r²SCAN optical spectrum in VASP, 4 runs (100 atoms): 479 to 765 s each on 16 vCPUs (AMD EPYC).", "r²SCAN response to a field in VASP, 2 runs (100 atoms): 2,164 to 2,662 s each on 16 vCPUs (AMD EPYC).", "r²SCAN+rVV10 force constants in VASP, 2 runs (100 atoms): 475 to 682 s each on 16 vCPUs (AMD EPYC, Intel Xeon)."]}